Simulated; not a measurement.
{"formula": "CuGaO2", "space_group": "P6_3/mmc", "property": "dielectric response", "method": {"name": "r²SCAN perturbation theory, at 0 K", "program": "dft"}, "notes": ["In our tests on crystals that have gaps under 1.5 eV and no Pb or Bi, the electronic permittivity was up to 40% off.", "Our six compounds of Cu had electronic permittivities 15 to 38% too high.", "The indices and the reflectance, at normal incidence, hold well below the gap and above the vibrations, and the polarisability is by Clausius and Mossotti's relation. A single permittivity is a mean over directions, and the single index and the reflectance follow from the mean electronic permittivity. The principal indices are listed lowest first, and the birefringence is their spread.", "Tensors have x along a and y in the plane of a and b, and a Born tensor is that of the atom at its site's listed position, with a row for each direction of the field.", "The listed frequencies are harmonic, at Γ and transverse, with each degenerate set given once. Stability away from Γ wasn't calculated.", "The remaining notes are on the crystal's structure and ground state.", "r²SCAN puts Cu's and Ag's filled d levels too high, so such a compound's gap is typically 0.8 to 1.5 eV too narrow, and can close."], "caution": "Some of these results are doubtful; see the notes after them.", "values": {"static_permittivity": 9.82, "electronic_permittivity": 5.47, "ionic_permittivity": 4.35, "refractive_index": 2.34, "principal_refractive_indices": [2.128, 2.437, 2.437], "birefringence": 0.308, "reflectance_below_the_gap": 0.161, "electronic_polarisability_Å3_per_formula_unit": 6.22, "static_permittivity_tensor": [[11.3, 0, 0], [0, 11.3, 0], [0, 0, 6.95]], "electronic_permittivity_tensor": [[5.94, 0, 0], [0, 5.94, 0], [0, 0, 4.53]], "born_charges_e": [{"site": "Cu", "mean": 1.0, "tensor": [[0.7, 0, 0], [0, 0.7, 0], [0, 0, 1.6]]}, {"site": "Ga", "mean": 3.21, "tensor": [[3.42, 0, 0], [0, 3.42, 0], [0, 0, 2.8]]}, {"site": "O", "mean": -2.11, "tensor": [[-2.06, 0, 0], [0, -2.06, 0], [0, 0, -2.2]]}], "infrared_active_frequencies_cm-1": [133, 349, 388, 622], "permittivity_that_each_adds": [0.01, 0.1, 3.54, 0.71], "other_optical_frequencies_cm-1": [53, 105, 232, 257, 368, 370, 393, 717, 726, 767], "highest_polar_longitudinal_frequency_cm-1": 755}, "measured": ["Measured on CuGaO2 (rhombohedral delafossite, R-3m): highest zone-centre phonon 729 cm⁻¹ (Raman spectroscopy)."], "structure": {"cell": {"a": 2.966, "c": 11.432}, "sites": [["Cu", "2c", "1/3", "2/3", 0.25], ["Ga", "2a", 0, 0, 0], ["O", "4f", "1/3", "2/3", 0.0882]], "relaxed_in": "r²SCAN", "starting_structure": "a calculated one from the Alexandria database"}, "ground_state": {"method": "r²SCAN", "program": "dft", "energy_above_hull_meV_per_atom": 0, "magnetic_order": "none"}, "notes_on_the_results": {"notes": ["The k-mesh may be coarse for the vibrations. It wasn't refined further, since a small error in their forces would change the static permittivity by under 4%.", "Of the 4.35 that the ions add to the mean permittivity, 3.54 comes from the vibration at 388 cm⁻¹ (kinetic energy 76% O and 23% Ga) and 0.71 from that at 622 cm⁻¹ (80% O and 14% Cu). The polar vibrations' mean frequency, weighted by what each adds and taken over inverse squares, is 407 cm⁻¹.", "The lowest optical vibration's kinetic energy is 72% Ga and 28% O, and the highest one's 89% O and 11% Cu.", "The structure's symmetry forbids piezoelectricity."], "on_the_method": {"known_error": "In our tests against measurements, in r²SCAN, electronic permittivities over 5, in transition metals' compounds, were typically 16% too high (12 crystals), and static ones under 20 in those compounds were 13% off (10, mostly measured at room temperature)."}}, "run_times": {"this_property": ["r²SCAN DFPT Γ-point phonons, permittivity and Born charges with their ground state (8 atoms, 243 k-points, further k-points of its own for the field's response): 18 s on 16 vCPUs (AMD EPYC)."]}}